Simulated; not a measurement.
{"formula": "La2Pd4InSn3", "space_group": "P-4m2", "property": "surface energy and work function", "of": {"face": "(1 0 0)", "terminations": ["LaPd2Sn2, with LaPd2InSn at 2.30 Å beneath it as cut", "LaPd2InSn, with LaPd2Sn2 at 2.30 Å beneath it as cut"]}, "method": {"name": "r²SCAN on a slab", "program": "dft", "known_error": "In our r²SCAN tests, work functions were 0.2 eV too low on average and up to 0.7 (37 faces of 16 crystals), and five elements' mean surface energies within 21% of measurement; compounds' are untested."}, "notes": ["The surface stress is rough: in our test on one face of a metal, it went from 0.8 to 1.9 N/m with the mesh and the thickness.", "The cut breaks 12.2 La–Pd (3.47 to 3.53 Å), 10.1 La–Sn (3.49 to 3.60 Å), 6.1 Pd–Sn (2.67 to 2.70 Å), 4.1 In–Sn (3.26 Å), 4.1 Pd–Pd (3.26 Å), 2.0 La–In (3.60 Å) and 2.0 Pd–In (2.70 Å) bonds per nm², for the two new faces together.", "The slab's two sides differ, so its energy and stress are their means, and any pair of numbers is in the order of the terminations.", "The slab is bare and stoichiometric. A learned potential (PET-OMat) chose its cut and starting positions, from which r²SCAN relaxed it, with its middle held. A reconstruction may have been missed, and no other thickness was tried.", "The values leave out spin–orbit coupling."], "structure": {"cell": {"a": 4.604, "c": 10.723}, "sites": [["La", "2g", 0, 0.5, 0.2424], ["Pd", "1a", 0, 0, 0], ["Pd", "1b", 0.5, 0.5, 0], ["Pd", "2g", 0, 0.5, 0.6309], ["In", "1c", 0.5, 0.5, 0.5], ["Sn", "1d", 0, 0, 0.5], ["Sn", "2g", 0, 0.5, 0.8737]], "relaxed_in": "r²SCAN", "starting_structure": "a calculated one from the Alexandria database", "slab": {"atoms": 30, "thickness_A": 13.8, "surface_cell": {"a": 4.6, "b": 10.72, "gamma": 90.0}}}, "values": {"mean_surface_energy_J_per_m2": 1.08, "work_function_eV": [4.08, 4.01], "mean_tensile_surface_stress_averaged_over_directions_N_per_m": 1.4, "outer_atoms_move_out_from_slab_middle_A": [{"La": -0.24, "Pd": {"least": -0.28, "greatest": -0.03}, "Sn": 0.17}, {"La": -0.32, "Pd": -0.21, "In": 0.2, "Sn": 0.29}]}, "ground_state": {"method": "r²SCAN", "program": "dft", "energy_above_hull_meV_per_atom": 0, "magnetic_order": "none"}, "run_times": {"this_property": ["The learned potential PET-OMat, first guess at the structure, which DFT may not use (10 atoms): 9 s on 4 vCPUs (AMD EPYC).", "The learned potential PET-OMat, screening and relaxations of candidate slabs, 3 runs (at most 112 atoms): from 36 s (1 face) to 5.0 min (13 faces) on 16 vCPUs (Intel Xeon), summing to 6.2 min.", "r²SCAN relaxation in a fixed cell, 3 runs (cell with vacuum): from 13 s (10 atoms, 64 k-points, 4 steps) to 4.7 min (40 atoms, 18 k-points, 7 steps) on 16 vCPUs, summing to 5.8 min.", "r²SCAN single point, 5 runs: from 22 s (10 atoms, 1,008 k-points) to 2.2 min (40 atoms, 45 k-points, cell with vacuum) on 16 vCPUs (Intel Xeon), summing to 6.9 min.", "r²SCAN single point (10 atoms, 144 k-points, cell with vacuum): 1.9 min on 4 vCPUs (Intel Xeon).", "Together these used 5.2 vCPU-hours.", "These runs were for 3 cuts of its faces together."]}}